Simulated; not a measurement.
{"formula": "TlCuO", "space_group": "I-4m2", "property": "effective masses", "method": {"name": "r²SCAN without spin–orbit coupling or phonons, as the bare bands' conductivity masses, averaged over each edge's carriers at 300 K", "program": "The DFT code and BoltzTraP2 26.3.1", "known_error": "Without spin–orbit coupling, masses in compounds of Tl, Pb, Bi, Po or At can be far off, and in our tests on two lead chalcogenides were about four times the measured ones or more."}, "notes": ["A carrier's mass is the harmonic mean over directions.", "The distance to the next band is the least at one k-point, among the states within 0.1 eV of the edge.", "Spin–orbit coupling on its heavy atoms can change the masses markedly.", "Coordinates of k are in the reciprocal axes of the conventional cell.", "The remaining notes are on the crystal's structure and ground state.", "r²SCAN binds monovalent Cu in oxides too weakly against divalent Cu and the metal, by about 0.1 eV for each Cu atom in our test against measurement. So it makes Cu₂O unstable against CuO and Cu, though the real one is stable.", "r²SCAN puts Cu's and Ag's filled d levels too high, so such a compound's gap is typically 0.8 to 1.5 eV too narrow, and can close.", "With spin–orbit coupling a gap in r²SCAN is usually too narrow, so it needn't be nearer the real one than the gap without."], "structure": {"cell": {"a": 8.64, "c": 6.106}, "sites": [["Tl", "8i", 0.2899, 0, 0.0022], ["Cu", "8g", 0.353, 0.353, 0], ["O", "8i", 0.2849, 0, 0.4039]], "relaxed_in": "r²SCAN", "starting_structure": "a calculated one, made by putting other elements into a structure from the Materials Project or the Crystallography Open Database and relaxing it with the learned potential PET-OMat"}, "values": {"electron_mass_mₑ": 0.51, "electron_masses_by_direction_mₑ": {"in the ab plane": 0.45, "along c": 0.68}, "electron_density_of_states_mass_mₑ": 0.8, "effective_density_of_conduction_states_at_300_K_per_cm3": 1.8e+19, "conduction_bottom_at": "zone-boundary point k = (0.5, 0.5, 0.5)", "distance_to_the_next_conduction_band_eV": 0.77, "hole_mass_mₑ": 1.9, "hole_masses_by_direction_mₑ": {"in the ab plane": 1.6, "along c": 3.7}, "hole_density_of_states_mass_mₑ": 3.8, "effective_density_of_valence_states_at_300_K_per_cm3": 1.9e+20, "valence_top_at": "zone-boundary point k = (1, 0, 0)", "distance_to_the_next_valence_band_eV": 0.0}, "ground_state": {"method": "r²SCAN", "program": "dft", "energy_above_hull_meV_per_atom": 16, "magnetic_order": "none"}, "notes_on_the_results": {"notes": ["Two bands meet at the valence top, to within 5 meV."]}, "run_times": {"this_property": ["r²SCAN single point with band energies, 2 runs (12 atoms, 96 k-points): 21 s (bands at 36 k-points) and 21 s (bands at 32 k-points) on 4 vCPUs (Intel Xeon).", "r²SCAN single point with band energies, 4 runs (12 atoms, 96 k-points): from 27 s (bands at 320 k-points) to 43 s (bands at 252 k-points) on 16 vCPUs (Intel Xeon), summing to 2.3 min.", "BoltzTraP2, band interpolation and Boltzmann transport (12 atoms, 4 bands, 465 irreducible k-points): 11 s on 4 vCPUs (Intel Xeon).", "Together these used 40 vCPU-minutes."]}}